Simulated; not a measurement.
{"formula": "KTiS2", "space_group": "R3m", "property": "electric field gradients and quadrupole couplings", "method": {"name": "r²SCAN", "program": "dft", "known_error": "In our tests on 74 crystals, none a known magnet or with a U, 83 quadrupole couplings lay typically 10% from the measured ones, but small ones can be far off, and in four salts with nearly degenerate d orbitals Fe's Mössbauer splittings were mostly 1.6 to 3 times too large."}, "notes": ["The gradients are for atoms at rest. Vzz is the tensor's principal value of largest size. A coupling is the size of eQVzz/h, for the isotope's tabulated quadrupole moment Q (Stone, IAEA, INDC(NDS)-0833, 2021). A site's number counts its element's sites in the structure's order.", "The gradients are those of the magnetic state, whose order, uneven filling of the orbitals or slight distortion can give a site a gradient or an asymmetry that the structure's symmetry forbids. Where it makes a site's atoms differ, the largest is given. An NQR line leaves out the hyperfine field of that order, which would split it.", "The remaining notes are on the crystal's structure and ground state.", "A real form can lie above another if it is made at high pressure or temperature. DFT can also misrank two forms, as r²SCAN puts rutile above anatase, and hcp Co above bcc.", "Without a U, r²SCAN can turn an insulating sulfide or selenide with moments into a metal, as r²SCAN did GaV₄S₈ in our tests, though most such metals had no gap in HSE06 either.", "r²SCAN can give a metal moments that are too large, or that the real one lacks, and can choose the wrong order."], "caution": "Some of these results are doubtful; see the notes after them.", "structure": {"cell": {"a": 3.639, "c": 22.005}, "sites": [["K", "3a", 0, 0, 0], ["Ti", "3a", 0, 0, 0.1689], ["S", "3a", 0, 0, 0.5646], ["S", "3a", 0, 0, 0.7725]], "relaxed_in": "r²SCAN", "starting_structure": "a calculated one from the Materials Project"}, "values": {"sites": {"K": {"Vzz_1e21_V_per_m2": -4.02, "asymmetry": 0.0, "isotope": "39K", "quadrupole_coupling_size_MHz": 5.87, "highest_NQR_line_MHz": 2.93}, "Ti": {"Vzz_1e21_V_per_m2": -1.1, "asymmetry": 0.0, "Vzz_axis": "along c", "isotope": "49Ti", "quadrupole_coupling_size_MHz": 6.55, "highest_NQR_line_MHz": 1.4}, "S1": {"Vzz_1e21_V_per_m2": -0.87, "asymmetry": 0.0, "isotope": "33S", "quadrupole_coupling_size_MHz": 1.45, "highest_NQR_line_MHz": 0.726}, "S2": {"Vzz_1e21_V_per_m2": -0.71, "asymmetry": 0.0, "isotope": "33S", "quadrupole_coupling_size_MHz": 1.18, "highest_NQR_line_MHz": 0.592}}}, "ground_state": {"method": "r²SCAN", "program": "dft", "energy_above_hull_meV_per_atom": 48, "magnetic_order": "ferromagnetic", "kind_of_order_is_decided_in_this_method": false}, "notes_on_the_results": {"notes": ["At K, S1 and S2, a coarser mesh of k-points may change the gradient by up to a quarter, or by 0.04 × 10²¹ V/m² where it is small.", "The remaining notes are on the crystal's structure and ground state.", "Another structure of this formula, one from the Materials Project in space group R-3m, lies 14 meV per atom below the crystal.", "The magnetic order is undecided, since the lowest states are too close to rank with confidence.", "The Ti ions lie on a symmetry axis and, by a rough count from the net moment, may have their d level partly filled, and no run started from a Jahn–Teller distortion that alternates from ion to ion. So r²SCAN could have missed a gap that needs such a distortion, or an order of the orbitals or charges."]}, "run_times": {"this_property": ["r²SCAN single point with electric field gradients, 2 runs (4 atoms, spin-polarised): 39 s (5,324 k-points) and 82 s (12,500 k-points) on 16 vCPUs (AMD EPYC)."]}}